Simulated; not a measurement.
{"formula": "Cs2SnI6", "space_group": "Fm-3m", "property": "Mössbauer parameters", "of": {"nucleus": "119Sn"}, "method": {"name": "r²SCAN+rVV10", "program": "dft", "known_error": "In our tests its isomer shifts missed 27 measured ones by 0.12 mm/s on average, and its splittings were typically a quarter off, and too large for tin(II)."}, "notes": ["The parameters are for atoms at rest. Velocities are for the γ ray of 23.87 keV.", "The isomer shift is against CaSnO₃ or SnO₂, from the density at the nucleus by a straight line that is fitted to the measured shifts of 27 sites. How well it ranks similar crystals hasn't been tested.", "The values leave out spin–orbit coupling."], "caution": "The crystal's structure or ground state is in some doubt; see the notes after the results.", "values": {"sites": {"Sn": {"isomer_shift_mm_per_s": 1.44, "quadrupole_splitting_mm_per_s": 0}}}, "structure": {"cell": {"a": 11.613}, "sites": [["Cs", "8c", 0.25, 0.25, 0.25], ["Sn", "4a", 0, 0, 0], ["I", "24e", 0.2474, 0, 0]], "relaxed_in": "r²SCAN+rVV10", "starting_structure": "a measured one from the Crystallography Open Database"}, "measured": ["The measured isomer shift of its Sn atoms is 1.32 mm/s, against SnO₂, by Mössbauer spectroscopy, on a powder (Dalpian et al., arXiv:1705.01565, 2017)."], "ground_state": {"method": "r²SCAN+rVV10", "program": "dft", "energy_above_hull_meV_per_atom": 0, "magnetic_order": "none"}, "notes_on_the_results": {"notes": ["By Löwdin's projections, Sn's valence shell holds 1.32 s and 2.12 p electrons. These counts move charge from anions to cations, so they compare only between sites with like neighbours, and to about 0.03 electron. In a few test crystals an s electron was worth about +3.6 mm/s of shift, and a p electron −0.4.", "The remaining notes are on the crystal's structure and ground state.", "In r²SCAN+rVV10, a gap as narrow as this crystal's is often half the real one, or less."]}, "run_times": {"this_property": ["r²SCAN+rVV10 single point with electric field gradients (9 atoms, 5×5×5 k-mesh): 16 s on 4 vCPUs (AMD EPYC).", "r²SCAN+rVV10 single point (9 atoms, 5×5×5 k-mesh): 18 s on 4 vCPUs (AMD EPYC).", "Together these used 2.3 vCPU-minutes."]}}